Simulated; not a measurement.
{"formula": "Tl2SiF6", "space_group": "Fm-3m", "property": "effective masses", "method": {"name": "r²SCAN without spin–orbit coupling or phonons, as the bare bands' conductivity masses, averaged over each edge's carriers at 300 K", "program": "The DFT code and BoltzTraP2 26.3.1", "known_error": "Without spin–orbit coupling, masses in compounds of Tl, Pb, Bi, Po or At can be far off, and in our tests on two lead chalcogenides were about four times the measured ones or more."}, "notes": ["The distance to the next band is the least at one k-point, among the states within 0.1 eV of the edge.", "Spin–orbit coupling on its heavy atoms can change the masses markedly.", "The remaining notes are on the crystal's structure and ground state.", "Without spin–orbit coupling, the gap in r²SCAN of a halide of Tl or Pb is typically about 10% too narrow.", "With spin–orbit coupling a gap in r²SCAN is usually too narrow, so it needn't be nearer the real one than the gap without."], "values": {"electron_mass_mₑ": 0.55, "electron_density_of_states_mass_mₑ": 1.3, "effective_density_of_conduction_states_at_300_K_per_cm3": 3.7e+19, "conduction_bottom_at": "X", "distance_to_the_next_conduction_band_eV": 0.97, "hole_mass_mₑ": 1.4, "hole_density_of_states_mass_mₑ": 4.2, "effective_density_of_valence_states_at_300_K_per_cm3": 2.2e+20, "valence_top_at": "X", "distance_to_the_next_valence_band_eV": 0.1}, "structure": {"cell": {"a": 8.442}, "sites": [["Tl", "8c", 0.25, 0.25, 0.25], ["Si", "4a", 0, 0, 0], ["F", "24e", 0.2013, 0, 0]], "relaxed_in": "r²SCAN", "starting_structure": "a calculated one from the Materials Project"}, "ground_state": {"method": "r²SCAN", "program": "dft", "energy_above_hull_meV_per_atom": 0, "magnetic_order": "none"}, "run_times": {"this_property": ["r²SCAN single point with band energies, 3 runs (9 atoms, 4×4×4 k-mesh): from 4 s (bands at 20 k-points) to 9 s (bands at 83 k-points) on 4 vCPUs (AMD EPYC), summing to 22 s.", "r²SCAN single point with band energies, 3 runs (9 atoms, 4×4×4 k-mesh): from 6 s (bands at 238 k-points) to 8 s (bands at 320 k-points) on 16 vCPUs (AMD EPYC), summing to 21 s.", "BoltzTraP2, band interpolation and Boltzmann transport (9 atoms, 3 bands, 406 irreducible k-points): 10 s on 4 vCPUs (AMD EPYC).", "Together these used 7.7 vCPU-minutes."]}}